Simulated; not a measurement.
{"formula": "Na3GaP2", "space_group": "Ibam", "property": "effective masses", "method": {"name": "r²SCAN without spin–orbit coupling or phonons, as the bare bands' conductivity masses, averaged over each edge's carriers at 300 K", "program": "The DFT code and BoltzTraP2 26.3.1", "known_error": "In our tests against HSE06 with spin–orbit coupling, r²SCAN's mean masses were 8% off for the electrons of 12 semiconductors and 13% off for the holes of nine, which were mostly too light."}, "notes": ["A carrier's mass is the harmonic mean over directions.", "The distance to the next band is the least at one k-point, among the states within 0.1 eV of the edge.", "Coordinates of k are in the reciprocal axes of the conventional cell.", "The remaining notes are on the crystal's structure and ground state.", "The gap in r²SCAN is typically 20 to 30% too narrow, by our tests."], "structure": {"cell": {"a": 6.746, "b": 13.023, "c": 6.162}, "sites": [["Na", "4a", 0, 0, 0.25], ["Na", "8j", 0.1881, 0.3117, 0], ["Ga", "4b", 0.5, 0, 0.25], ["P", "8j", 0.1991, 0.601, 0]], "relaxed_in": "r²SCAN", "starting_structure": "a calculated one, made by putting other elements into a structure from the Materials Project or the Crystallography Open Database and relaxing it with the learned potential PET-OMat"}, "values": {"electron_mass_mₑ": 0.58, "electron_masses_by_direction_mₑ": {"along c": 0.51, "along a": 0.59, "along b": 0.66}, "electron_density_of_states_mass_mₑ": 0.91, "effective_density_of_conduction_states_at_300_K_per_cm3": 2.2e+19, "conduction_bottom_at": "near k = (0, 1, 0.23)", "distance_to_the_next_conduction_band_eV": 1.26, "hole_mass_mₑ": 1.2, "hole_masses_by_direction_mₑ": {"along c": 0.57, "along b": 1.8, "along a": 3.7}, "hole_density_of_states_mass_mₑ": 2.6, "effective_density_of_valence_states_at_300_K_per_cm3": 1.1e+20, "valence_top_at": "near k = (0, 0, 0.5)", "distance_to_the_next_valence_band_eV": 0.01}, "ground_state": {"method": "r²SCAN", "program": "dft", "energy_above_hull_meV_per_atom": 0, "magnetic_order": "none"}, "run_times": {"this_property": ["r²SCAN single point with band energies, 2 runs (12 atoms, 32 k-points): 6 s (bands at 2 k-points) and 7 s (bands at 40 k-points) on 4 vCPUs.", "r²SCAN single point with band energies, 5 runs (12 atoms, 32 k-points): from 6 s (bands at 257 k-points) to 21 s (bands at 320 k-points) on 16 vCPUs, summing to 61 s.", "BoltzTraP2, band interpolation and Boltzmann transport (12 atoms, 6 bands, 685 irreducible k-points): 21 s on 4 vCPUs (AMD EPYC).", "Together these used 19 vCPU-minutes."]}}